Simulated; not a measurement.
{"formula": "Zn3GaAlSe6", "space_group": "R3", "property": "piezoelectric response", "method": {"name": "r²SCAN, from the Berry phases and stresses of strained cells, the Born charges and the vibrations at Γ, at 0 K", "program": "dft", "known_error": "In our tests of r²SCAN on three crystals like wurtzite, d₃₃ was 2 to 20% from the measured one, and a soft crystal's coefficients, or those whose electrons' and atoms' parts largely cancel, can be much further off."}, "notes": ["The coefficients are the independent ones of one domain, in Voigt's notation, with x along a and y in the plane of a and b. e is for a held strain, and d for a free crystal. Both change sign in the inverted crystal.", "The remaining notes are on the crystal's structure and ground state.", "The gap in r²SCAN is typically 20 to 30% too narrow, by our tests."], "caution": "Some of these results are doubtful; see the notes after them.", "structure": {"cell": {"a": 6.867, "c": 19.354}, "sites": [["Zn", "9b", 0.0057, 0.3154, 0], ["Ga", "3a", 0, 0, 0.1647], ["Al", "3a", 0, 0, 0.5006], ["Se", "3a", 0, 0, 0.2907], ["Se", "3a", 0, 0, 0.6261], ["Se", "3a", 0, 0, 0.9478], ["Se", "9b", 0.0005, 0.3363, 0.127]], "relaxed_in": "r²SCAN", "starting_structure": "a calculated one, made by putting other elements into a structure from the Materials Project or the Crystallography Open Database and relaxing it with the learned potential PET-OMat"}, "values": {"largest_longitudinal_e_C_per_m2": 0.11, "largest_longitudinal_d_pC_per_N": 1.8, "largest_shear_d_pC_per_N": 3.1, "size_of_hydrostatic_d_pC_per_N": 1.6, "largest_longitudinal_g_mV_m_per_N": 22.3, "largest_thickness_coupling_k2_percent": 0.2, "largest_shear_thickness_coupling_k2_percent": 0.3, "largest_clamped_film_e31f_C_per_m2": 0.08, "largest_harvesting_figure_GPa": 0.08, "e_C_per_m2": {"e11": 0.04, "e14": 0.02, "e15": -0.06, "e22": -0.01, "e31": -0.09, "e33": -0.03}, "d_pC_per_N": {"d11": 0.8, "d14": 0.8, "d15": -2.6, "d22": -0.1, "d31": -0.8, "d33": 0.1}, "elastic_constants_GPa": {"C11": 78.0, "C12": 30.5, "C13": 23.3, "C33": 108, "C44": 23.4, "C14": 0.1, "C15": -0.1}}, "ground_state": {"method": "r²SCAN", "program": "dft", "energy_above_hull_meV_per_atom": 22, "magnetic_order": "none"}, "notes_on_the_results": {"notes": ["The longitudinal e is largest in size along (x, y, z) = (0.38, 0.75, 0.54), at −0.11 C/m². Of that, +0.22 comes from the electrons with the atoms held, and −0.33 from the atoms' shifts.", "A plate's most nearly longitudinal thickness vibration has a coupling k² of up to 0.2%, with the plate's normal along (x, y, z) = (0.39, 0.77, 0.51). Along it, the static permittivity with the cell held is 9.2, and the stiffness against stretching is 77 GPa. A shear thickness vibration's k² is up to 0.3%, with the normal along (x, y, z) = (−0.09, 0.99, 0.09). Its motion is along (x, y, z) = (0.59, −0.01, 0.81), with an e of 0.07 C/m² in size and a stiffness at zero field of 23.9 GPa. The static permittivity along that normal is 9.0.", "In a film that its substrate holds in the plane, the transverse coefficient e₃₁,f, which is the charge on its faces for a stretch in the plane, is up to 0.08 C/m² in size, with the film's normal along (x, y, z) = (0.12, 0.00, 0.99). With that normal, e₃₁,f is −0.08 C/m² for a stretch along (x, y, z) = (−0.04, 1.00, 0.00), against −0.07 for one across that. Of the −0.08, +0.44 comes from the electrons with the atoms held, and −0.52 from the atoms' shifts. The harvesting figure e₃₁,f²/ε is up to 0.08 GPa, with the normal along (x, y, z) = (0.13, 0.00, 0.99), where the film's relative permittivity is 9.7.", "In size, the largest longitudinal d is 1.8 pC/N, along (x, y, z) = (0.40, 0.78, 0.48). The largest voltage coefficient g of a plate with electrodes on its faces, which is d over the free crystal's permittivity, both along its normal, is 22.3 mV m/N, along (x, y, z) = (0.40, 0.79, 0.47). The largest shear coefficient of any cut is 3.1 pC/N in size, with the field along (x, y, z) = (−0.07, 1.00, 0.03), and the shear in a plane that contains the field. The hydrostatic coefficient, which is the polarisation that an equal pressure on all sides gives, is 1.6 pC/N in size. For a field along the polar axis, in whichever sense gives the larger result, the least of the three principal strain coefficients is −0.1 pC/N. That is no further from zero than its error of 0.8 pC/N, so its sign isn't settled."]}, "run_times": {"this_property": ["r²SCAN DFPT Γ-point phonons, permittivity and Born charges with their ground state (11 atoms, 4×4×4 k-mesh, further k-points of its own for the field's response): 84 s on 16 vCPUs (AMD EPYC).", "r²SCAN single point with Berry-phase polarisation, 5 runs (11 atoms, 4×4×4 k-mesh): 18 to 44 s each on 4 vCPUs, summing to 2.7 min.", "Together these used 33 vCPU-minutes."]}}